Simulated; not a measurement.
{"formula": "Cs2TaBr5Cl", "space_group": "I4mm", "property": "effective masses", "method": {"name": "r²SCAN+rVV10 without spin–orbit coupling or phonons, as the bare bands' conductivity masses, averaged over each edge's carriers at 300 K", "program": "The DFT code and BoltzTraP2 26.3.1", "known_error": "We have no test on magnets or on bands as narrow as its holes', whose masses depend strongly on the functional, and whose real carriers often hop as small polarons."}, "notes": ["A carrier's mass is the harmonic mean over directions.", "The distance to the next band is the least at one k-point, among the states within 0.1 eV of the edge.", "The masses are averaged over magnetic domains.", "Spin–orbit coupling on its heavy atoms can change the masses markedly.", "The moments are held in their order, which a real crystal may have lost at 300 K. Another order, even of nearly the same energy, can halve or double a heavy mass.", "The remaining notes are on the crystal's structure and ground state.", "Without a U, the gap in r²SCAN+rVV10 of a compound with moments on an open d shell can be several times too narrow.", "The magnetic orders were compared without spin–orbit coupling, which is strong on Ta, and can change which is lowest.", "r²SCAN+rVV10 can choose the wrong magnetic order, or give one to a crystal that really has none."], "caution": "Some of these results are doubtful; see the notes after them.", "values": {"electron_mass_mₑ": 1.9, "electron_masses_by_direction_mₑ": {"in the ab plane": 2.4, "along c": 1.3}, "electron_density_of_states_mass_mₑ": 2.8, "effective_density_of_conduction_states_at_300_K_per_cm3": 1.1e+20, "distance_to_the_next_conduction_band_of_its_spin_eV": 0.05, "hole_mass_mₑ": 19, "hole_masses_by_direction_mₑ": {"in the ab plane": 16, "along c": 28}, "hole_density_of_states_mass_mₑ": 8.2, "effective_density_of_valence_states_at_300_K_per_cm3": 5.9e+20, "distance_to_the_next_valence_band_of_its_spin_eV": 2.13}, "structure": {"cell": {"a": 7.675, "c": 10.23}, "sites": [["Cs", "4b", 0, 0.5, 0], ["Ta", "2a", 0, 0, 0.2481], ["Br", "2a", 0, 0, 0.4966], ["Br", "8c", 0.2392, 0.2392, 0.25], ["Cl", "2a", 0, 0, 0.0167]], "relaxed_in": "r²SCAN+rVV10", "starting_structure": "a calculated one from the Alexandria database"}, "ground_state": {"method": "r²SCAN+rVV10", "program": "dft", "energy_above_hull_meV_per_atom": 0, "magnetic_order": "antiferromagnetic"}, "notes_on_the_results": {"notes": ["The gap of these bands, 0.43 eV, is well under HSE06's, 1.34, so their edges may be other states than the real ones, or have other shapes.", "The magnetic cell is twice as large as the crystal's primitive cell. That folds the bands, so the next band can be the same one, brought from another wavevector."]}, "run_times": {"this_property": ["r²SCAN+rVV10 single point with band energies, 5 runs (18 atoms, 64 k-points, spin-polarised): from 24 s (bands at 26 k-points) to 2.6 min (bands at 320 k-points) on 16 vCPUs, summing to 7.9 min.", "BoltzTraP2, band interpolation and Boltzmann transport (18 atoms, 8 bands, 311 irreducible k-points): 4 s on 4 vCPUs (AMD EPYC).", "Together these used 2.1 vCPU-hours."]}}